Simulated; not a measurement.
{"formula": "Sc8InS4", "space_group": "I4/m", "property": "Bader charges", "method": {"name": "r²SCAN, with Bader's analysis of the density", "program": "our DFT code", "known_error": "In our tests on over 100 crystals, our DFT code's and VASP's mean charges of an element differed by 0.01 e in the median, and by about 0.3 e at most, in perchlorates, where our DFT code's match a calculation with all the electrons."}, "notes": ["Sites are numbered by element in the order of the structure's list, and are given only where an element's atoms differ by 0.05 e or more.", "A Bader charge is not an oxidation state: in a salt it's usually smaller, and in an alloy it also counts how the atoms share the space.", "Our own script averages the atoms' charges, and gives any maximum of the density on a bond between two like atoms of a non-metal or metalloid to those atoms.", "Electrons between the atoms, as in an electride, count as an atom's unless the density has a maximum there."], "values": {"mean_charges_e": {"Sc": 1.2, "In": -2.1, "S": -1.87}, "charges_of_unlike_sites_e": {"Sc1": 1.12, "Sc2": 1.28}, "mean_basin_volumes_Å3": {"Sc": 15.5, "In": 43.7, "S": 25.2}}, "structure": {"cell": {"a": 12.185, "c": 3.622}, "sites": [["Sc", "8h", 0.0453, 0.3461, 0], ["Sc", "8h", 0.3321, 0.3699, 0], ["In", "2a", 0, 0, 0], ["S", "8h", 0.1561, 0.6876, 0]], "relaxed_in": "r²SCAN", "starting_structure": "a calculated one from the Alexandria database"}, "ground_state": {"method": "r²SCAN", "program": "our DFT code", "energy_above_hull_meV_per_atom": 81, "magnetic_order": "none"}, "run_times": {"this_property": ["Our DFT code, r²SCAN single point with Bader charges (13 atoms, 324 k-points): 9 s on 16 vCPUs (AMD EPYC)."]}}